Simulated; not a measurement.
{"formula": "Ca6Ge2O", "space_group": "Fm-3m", "property": "effective masses", "method": {"name": "r²SCAN without spin–orbit coupling or phonons, as the bare bands' conductivity masses, averaged over each edge's carriers at 300 K", "program": "The DFT code and BoltzTraP2 26.3.1", "known_error": "In our tests against HSE06 with spin–orbit coupling, r²SCAN's mean masses were 8% off for the electrons of 12 semiconductors and 13% off for the holes of nine, which were mostly too light."}, "notes": ["The distance to the next band is the least at one k-point, among the states within 0.1 eV of the edge.", "Coordinates of k are in the reciprocal axes of the conventional cell."], "structure": {"cell": {"a": 9.562}, "sites": [["Ca", "24e", 0.2461, 0, 0], ["Ge", "8c", 0.25, 0.25, 0.25], ["O", "4a", 0, 0, 0]], "relaxed_in": "r²SCAN", "starting_structure": "a calculated one from the Materials Project"}, "values": {"electron_mass_mₑ": 0.19, "electron_density_of_states_mass_mₑ": 0.4, "effective_density_of_conduction_states_at_300_K_per_cm3": 6.4e+18, "conduction_bottom_at": "Γ", "distance_to_the_next_conduction_band_eV": 0.0, "hole_mass_mₑ": 1.6, "hole_density_of_states_mass_mₑ": 6.1, "effective_density_of_valence_states_at_300_K_per_cm3": 3.8e+20, "valence_top_at": "near k = (0.12, 0.13, 0.12)", "distance_to_the_next_valence_band_eV": 0.0}, "ground_state": {"method": "r²SCAN", "program": "dft", "energy_above_hull_meV_per_atom": 90, "magnetic_order": "none"}, "notes_on_the_results": {"notes": ["Two bands meet at the conduction bottom.", "The remaining notes are on the crystal's structure and ground state.", "Another structure of this formula, one from Alexandria in space group P2_1/c, lies 25 meV per atom below the crystal.", "At its size, the gap in r²SCAN is typically 20 to 40% too narrow, by our tests, and can be under half the real one."]}, "run_times": {"this_property": ["r²SCAN single point with band energies, 4 runs (9 atoms, 5×5×5 k-mesh): from 7 s (bands at 16 k-points) to 18 s (bands at 105 k-points) on 4 vCPUs (AMD EPYC), summing to 47 s.", "r²SCAN single point with band energies, 3 runs (9 atoms, 5×5×5 k-mesh): from 9 s (bands at 148 k-points) to 16 s (bands at 320 k-points) on 16 vCPUs (AMD EPYC), summing to 38 s.", "BoltzTraP2, band interpolation and Boltzmann transport (9 atoms, 6 bands, 325 irreducible k-points): 8 s on 4 vCPUs (AMD EPYC).", "Together these used 14 vCPU-minutes."]}}